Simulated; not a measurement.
{"formula": "Sr3LaMn2Ti2O12", "space_group": "R-3m", "property": "lattice thermal conductivity", "of": {"temperature_K": 300}, "method": {"name": "harmonic phonons by finite displacements in r²SCAN+U", "program": "Our DFT code for the forces and phonopy 4.13 for the interpolation, with our own scripts for the force constants and sums", "known_error": "In our tests of r²SCAN, 11 of 136 crystals with a measured structure had an imaginary mode, and in 7 crystals whose lowest mode was at 20i to 73i cm⁻¹, VASP's lay within 9 cm⁻¹ of it."}, "notes": ["Its magnetic state has less symmetry than its space group, as has any distortion that comes with it, which can split modes, and where it makes two kinds of one named point, the softer is listed.", "The remaining notes are on the crystal's structure and ground state.", "In our tests on oxides, the gap in r²SCAN with a U missed measured ones by 0.5 eV on average, and was about as often too wide as too narrow.", "r²SCAN+U can choose the wrong magnetic order, or give one to a crystal that really has none."], "caution": "Some of these results are doubtful; see the notes after them.", "values": {"conductivity_W_per_m_K": null}, "structure": {"cell": {"a": 5.497, "c": 26.894}, "sites": [["Sr", "3a", 0, 0, 0], ["Sr", "6c", 0, 0, 0.2489], ["La", "3b", 0, 0, 0.5], ["Mn", "6c", 0, 0, 0.1254], ["Ti", "6c", 0, 0, 0.3753], ["O", "9d", 0.5, 0, 0.5], ["O", "9e", 0.5, 0, 0], ["O", "18h", 0.1646, 0.8354, 0.5817]], "relaxed_in": "r²SCAN+U (U = 1.7 eV on Mn and 1.4 eV on Ti)", "starting_structure": "a calculated one from the Alexandria database"}, "ground_state": {"method": "r²SCAN+U", "program": "our DFT code", "energy_above_hull_meV_per_atom": 16, "magnetic_order": "antiferromagnetic"}, "notes_on_the_results": {"notes": ["No conductivity was calculated, since the Boltzmann equation needs every phonon to be real.", "There are imaginary modes at 6 of the 6 wavevectors that were calculated. The lowest calculated mode is 234i cm⁻¹ at Γ. It has 97% of its kinetic energy on O. O moves furthest. So the crystal would distort at 0 K, unless zero-point motion prevents it. Heat can make such a structure stable, which harmonic phonons can't show.", "The remaining notes are on the crystal's structure and ground state.", "Another structure of this formula, one from the Materials Project in space group P1, lies 5 meV per atom below the crystal.", "In its magnetic order, a distortion strains the crystal by up to 1.5% and shifts atoms by up to 0.10 Å, which is averaged out in the structure that is given."]}, "run_times": {"this_property": ["Our DFT code, r²SCAN+U single point, 167 runs (spin-polarised): from 24 s (40 atoms, 60 k-points) to 1.9 min (80 atoms, 30 k-points) on 16 vCPUs (AMD EPYC), summing to 3.5 h.", "Our DFT code, PBEsol+U single point, 2 runs (40 atoms, spin-polarised): 13 s (24 k-points) and 28 s (100 k-points) on 16 vCPUs (AMD EPYC).", "Our DFT code, PBEsol+U relaxation (40 atoms, 24 k-points, spin-polarised, 9 steps): 24 s on 16 vCPUs (AMD EPYC).", "Our DFT code, PBEsol+U single point with band energies, 3 runs (40 atoms, 100 k-points, spin-polarised): from 43 s (bands at 30 k-points) to 2.5 min (bands at 82 k-points) on 16 vCPUs, summing to 4.2 min.", "Our DFT code, PBEsol+U DFPT permittivity and Born charges with their ground state (40 atoms, 54 k-points, further k-points of its own for the field's response, spin-polarised): 3.2 min on 16 vCPUs (AMD EPYC).", "phonopy, phonon spectrum and thermal properties from given force constants (20 atoms): 11 s on 4 vCPUs (AMD EPYC).", "phonopy, phonon density of states from given force constants (20 atoms): 5 s on 4 vCPUs (AMD EPYC).", "Together these used 59 vCPU-hours."]}}